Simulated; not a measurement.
{"formula": "Ba4Pu3O10", "space_group": "I4/mmm", "property": "magnetic ground state among collinear orders", "method": {"name": "r²SCAN", "program": "dft", "known_error": "On compounds of Ce, Yb and the actinides in our tests, it told rightly whether a magnet has a net moment or is an antiferromagnet in 29 of 41, and gave moments to 30 of 43 that have no magnetic order."}, "notes": ["The moments are spins alone, and a site's is that within a sphere whose radius is about 0.4 of its atom's shortest bond.", "A label such as Pu1 counts that element's sites, in the structure's order.", "The values with spin–orbit coupling rest on a further run, with no atom moved and the spins started along c. All the others leave it out. A small change in an actinide's spin doesn't show that the coupling matters little.", "A partly filled 5f shell has several states in r²SCAN, and a calculation can end in one that is up to 0.1 eV per atom above the lowest, with another gap and another ranking of the magnetic orders.", "The moments on plutonium are the spins alone, without the orbital moment, which opposes the spin and is usually as large or larger. The real moments on plutonium, and their order, may be quite different, or they may vanish.", "The fillings of the 5f orbitals in these states weren't compared, so some of the difference between them may not be a coupling of the spins.", "r²SCAN puts the filled 5f levels of plutonium too high and the empty ones too low, so the real gap may be much wider than r²SCAN's, as it was by 1.5 to 2 eV in our tests of three dioxides.", "With spin–orbit coupling a gap in r²SCAN is usually too narrow, so it needn't be nearer the real one than the gap without."], "caution": "Some of these results are doubtful; see the notes after them.", "values": {"magnetic_order": "antiferromagnetic", "kind_of_order_is_decided_in_this_method": true, "net_moment_μB_per_formula_unit": 0.0, "site_moments_μB": {"Pu1": [3.6, -3.6], "Pu2": [3.59, -3.59], "O3": [0.05, -0.05]}, "with_spin_orbit": {"sizes_of_spin_moments_μB": {"Pu": 3.42}}, "without_it_on_the_same_k_points": {"sizes_of_spin_moments_μB": {"Pu": 3.6}}, "list_of_orders": [{"order": "the ground state's order (spins opposed in all of the Pu1–Pu2 pairs at 4.40 Å, all of the Pu1–Pu1 pairs at 4.40 Å, all of the Pu2–Pu2 pairs at 4.40 Å and half at 7.35 Å)", "energy_meV_per_magnetic_atom": -34}, {"order": "spins opposed in all of the Pu1–Pu2 pairs at 4.40 Å, half of the Pu1–Pu1 pairs at 4.40 Å, half of the Pu2–Pu2 pairs at 4.40 Å and half at 7.35 Å", "energy_meV_per_magnetic_atom": -21}, {"order": "spins opposed in all of the Pu1–Pu2 pairs at 4.40 Å, none of the Pu1–Pu1 pairs at 4.40 Å, none of the Pu2–Pu2 pairs at 4.40 Å and all at 7.35 Å", "energy_meV_per_magnetic_atom": -9.1}, {"order": "parallel spins", "energy_meV_per_magnetic_atom": 0}]}, "structure": {"cell": {"a": 4.4, "c": 30.918}, "sites": [["Ba", "4e", 0, 0, 0.2955], ["Ba", "4e", 0, 0, 0.4298], ["Pu", "2a", 0, 0, 0], ["Pu", "4e", 0, 0, 0.1423], ["O", "4c", 0, 0.5, 0], ["O", "4e", 0, 0, 0.071], ["O", "4e", 0, 0, 0.2133], ["O", "8g", 0, 0.5, 0.141]], "relaxed_in": "r²SCAN", "starting_structure": "a calculated one from the Alexandria database"}, "ground_state": {"method": "r²SCAN", "program": "dft", "energy_above_hull_meV_per_atom": 34}, "notes_on_the_results": {"notes": ["By their coarse meshes of k-points, the list's energies can be several meV off.", "Spins are opposed in all of the Pu1–Pu2 pairs at 4.40 Å and in all of the Pu1–Pu1 pairs at 4.40 Å. The pairs that O bridges at over 140° are Pu–O–Pu at 4.40 Å (178 to 180°), all opposed.", "This is the lowest state found from nine collinear starts. The list's distances and energies, per Pu, are from rougher runs with fewer k-points, on the structure relaxed from parallel spins. With the full k-points, and relaxed only where that promised a gain, this state lies 34 meV per Pu below parallel spins. Relaxing this order promised next to no gain, so its structure is the one to which the parallel start relaxed. The list leaves out further states, from −9.0 up.", "The ground state's band edges weren't searched for again with spin–orbit coupling, so its gap with that may be too wide.", "A run with spin–orbit coupling can settle in several states, so it was started both afresh and from the saved density of a run without the coupling. The start from the density gives the values with the coupling, since it ended 77 meV per Pu atom below the fresh start, which had a gap of 0.58 eV. These starts can't rule out a still lower state. Each run that read the density was on the DFT code, and its time includes a repeat of the run that saved it."]}}